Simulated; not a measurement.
{"material": "amorphous Cu₅₂Mo₄₈", "family": "amorphous metals", "design": {"base": "Cu", "second": "Mo", "second_percent": 48, "third": null, "third_percent": 0, "fourth": null, "fourth_percent": 0}, "nominal_atomic_percent": {"Cu": 52.0, "Mo": 48.0}, "method": "The learned potential PET-MAD-S 1.6 cooled 6 melts of about 100 atoms (starting temperature 1700 to 1900 K) at 13 to 45 K/ps, with its pressure corrected to DFT's, to 45% of their starting temperature, and then to 300 K in a few ps. r²SCAN then relaxed each glass's atoms and volume at 0 K. So fast a quench leaves more disorder than a real glass has, and the composition may really crystallise or unmix. VASP then calculated the cells in r²SCAN at one k-point, without spin. A cell counts as relaxed if no force is over 0.15 eV/Å. For the moduli, our DFT code relaxed the atoms of each cell further, to a tolerance of 0.01 eV/Å, in r²SCAN at one k-point, at VASP's volume and with spin treated as in VASP. In the cells that gave moduli, no atom moved by more than 0.06 Å. Our DFT code then relaxed the atoms again under each of six strains, at ±1%. A cell gives no moduli if an atom then moves by over 0.15 Å. The cells that stay elastic may be stiffer than the others. A standard error from two or three cells can be far too small. One k-point is coarse for a metal, so a finer mesh could move the moduli either way. The moduli are Voigt's averages, an upper bound. Neighbours are counted within the mean of their solid-angle shells, and their means are over the atoms. The mean bond length averages each kind of bond's median. The formation energy is from the elements' crystals and molecules, whose runs had their own cutoff and k-meshes, with no correction.", "check_against_measurements": {"summary": "Against measurements on amorphous metals, this method's mean error, and its root-mean-square error in a change, were: density 3% high and 9% (31 cases); Young's modulus 9% low and 17% (58 cases, and 2 with no value). Over amorphous materials of all sorts, they were 1% high and 2% for 50 bond lengths, and 1% high and 13% for 53 coordination numbers. No formation energy or thermal conductivity was compared. Magnetisations were compared almost only for alloys rich in Fe, Co and Ni. The spins start parallel, so a dilute alloy can keep a moment here and really be no ferromagnet, as Co₄₅Y₅₅ did, with 0.12 T. Moduli for which DFT relaxed the atoms under strain, as here, weren't compared with measurements. In those that were, a learned potential proposed how the atoms shift, which relaxes them less fully, and so gives stiffer values. So this record's method is probably further below measured moduli, on average, than that comparison shows.", "properties": {"density": {"bar": "missed, with an error in a change of 9%, against a bar of 5.5% and 80% for predicting no change", "least_change_taken_as_resolved": "10%"}, "Young's modulus": {"bar": "unchecked", "least_change_taken_as_resolved": "22%"}}}, "caution": "Some of these results are doubtful; see the notes after them.", "density_g_per_cm3": {"mean": 9.481, "standard_error": 0.008, "cells": 6}, "youngs_modulus_gpa": {"mean": 106.157, "standard_error": 3.007, "cells": 3}, "mean_coordination": {"mean": 12.487, "standard_error": 0.043, "cells": 6}, "mean_bond_length_angstrom": {"mean": 2.707, "standard_error": 0.005, "cells": 6}, "formation_energy_ev_per_atom": {"mean": 0.296, "standard_error": 0.006, "cells": 6}, "reuss_lower_bound_on_youngs_modulus_gpa": 96.5, "neighbours": {"Cu": {"Cu": {"number": 7.436, "median_distance_angstrom": 2.529}, "Mo": {"number": 4.426, "median_distance_angstrom": 2.743}}, "Mo": {"Cu": {"number": 4.795, "median_distance_angstrom": 2.743}, "Mo": {"number": 8.368, "median_distance_angstrom": 2.837}}}, "notes_on_the_results": {"known_limit": "A later test found that the cells of amorphous Cu₅₂Mo₄₈ have partly unmixed. On average, Cu is 69% of the atoms in a cell's richer half and 33% in the other, where a random mix would give about 60% and 44%. The means over the cells may therefore depend on their size, and needn't be a uniform film's.", "remarks": ["1 of the 6 melts showed Bragg peaks at first, and ended amorphous only when cooled again, faster.", "Cell 1 gave no elastic constants. An atom moved by over 0.15 Å under a strain of 1%, which doesn't count as elastic.", "Cell 2 gave no elastic constants. An atom moved by over 0.15 Å under a strain of 1%, which doesn't count as elastic.", "Cell 3 gave no elastic constants. An atom moved by over 0.15 Å under a strain of 1%, which doesn't count as elastic."]}, "run_times": ["tight r²SCAN relaxation in our DFT code, 6 runs (100 atoms): 36 to 82 s each on 16 vCPUs (AMD EPYC, Intel Xeon).", "r²SCAN relaxations in our DFT code at a strain of each sign, 22 runs (100 atoms): 56 to 241 s each on 16 vCPUs (AMD EPYC, Intel Xeon)."]}